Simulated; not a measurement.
{"formula": "C16H14Ag2CuN6", "space_group": "C2/c", "property": "effective masses", "method": {"name": "r²SCAN+rVV10 without spin–orbit coupling or phonons, as the bare bands' conductivity masses, averaged over each edge's carriers at 300 K", "program": "The DFT code and BoltzTraP2 26.3.1"}, "notes": ["A carrier's mass is the harmonic mean over directions.", "The distance to the next band is the least at one k-point, among the states within 0.1 eV of the edge.", "A density-of-states mass is that of one band with both spins which would hold as many carriers.", "The moments are held in their order, which a real crystal may have lost at 300 K. Another order, even of nearly the same energy, can halve or double a heavy mass.", "Values are capped at 50 mₑ. A heavier mass is only rough, and the interpolation's noise can make it far too light.", "Coordinates of k are in the reciprocal axes of the conventional cell.", "The remaining notes are on the crystal's structure and ground state.", "Without a U, the gap in r²SCAN+rVV10 of a compound with moments on an open d shell can be several times too narrow.", "r²SCAN+rVV10 can choose the wrong magnetic order, or give one to a crystal that really has none."], "caution": "Some of these results are doubtful; see the notes after them.", "values": {"electron_mass_mₑ": "over 50", "electron_masses_by_direction_mₑ": {"along b": "over 50", "at 3° from the normal to the ab plane": "over 50", "at 3° from a": "over 50"}, "electron_density_of_states_mass_mₑ": 11, "effective_density_of_conduction_states_at_300_K_per_cm3": 8.8e+20, "conduction_bottom_at": "Γ", "distance_to_the_next_conduction_band_of_its_spin_eV": 0.0, "distance_to_the_conduction_bottom_of_the_other_spin_eV": 1.63, "hole_mass_mₑ": 1.1, "hole_masses_by_direction_mₑ": {"along [101]": 0.4, "at 10° from [10−1]": 16, "along b": 29}, "hole_density_of_states_mass_mₑ": 3.7, "effective_density_of_valence_states_at_300_K_per_cm3": 1.8e+20, "valence_top_at": "near k = (0.41, 0.1, −0.41)", "distance_to_the_next_valence_band_of_its_spin_eV": 0.54, "distance_to_the_valence_top_of_the_other_spin_eV": 0.01}, "structure": {"cell": {"a": 11.252, "b": 17.668, "c": 9.468, "beta": 107.55}, "sites": [["Cu", "4e", 0, 0.0749, 0.25], ["Ag", "4c", 0.25, 0.25, 0], ["Ag", "4e", 0, 0.7833, 0.25], ["C", "4e", 0, 0.6684, 0.25], ["C", "4e", 0, 0.8987, 0.25], ["C", "8f", 0.0891, 0.4008, 0.1255], ["C", "8f", 0.1598, 0.1822, 0.1082], ["C", "8f", 0.1706, 0.1469, 0.5091], ["C", "8f", 0.183, 0.0173, 0.5303], ["C", "8f", 0.1851, 0.4074, 0.2731], ["C", "8f", 0.2268, 0.478, 0.3334], ["C", "8f", 0.2391, 0.344, 0.3558], ["N", "4e", 0, 0.6026, 0.25], ["N", "4e", 0, 0.9644, 0.25], ["N", "8f", 0.1068, 0.1441, 0.1687], ["N", "8f", 0.1322, 0.0786, 0.4519], ["H", "8f", 0.0219, 0.447, 0.1077], ["H", "8f", 0.0398, 0.3468, 0.1121], ["H", "8f", 0.1323, 0.4044, 0.0364], ["H", "8f", 0.1267, 0.1952, 0.4436], ["H", "8f", 0.1494, 0.0369, 0.9818], ["H", "8f", 0.1875, 0.4704, 0.7765], ["H", "8f", 0.2116, 0.2874, 0.3149]], "relaxed_in": "r²SCAN+rVV10", "starting_structure": "a measured one from the Crystallography Open Database"}, "ground_state": {"method": "r²SCAN+rVV10", "program": "dft", "energy_above_hull_meV_per_atom": 278, "magnetic_order": "ferromagnetic", "kind_of_order_is_decided_in_this_method": false}, "notes_on_the_results": {"notes": ["Electrons, whose edge lies at Γ: 80 mₑ along b, 83 at 3° from the normal to the ab plane and 160 at 3° from a, with a harmonic mean of 97. Their density-of-states mass, that of one band with both spins which would hold as many carriers as all their valleys do, is 10.7 mₑ. At the edge's own wavevector, the next band of its spin lies 0.05 eV higher. Among the states within 0.1 eV of the edge, that vertical distance falls to zero. The other spin's edge lies about 1.63 eV higher.", "The gap of these bands, 1.21 eV, is well under HSE06's, 2.98, but HSE06 can overstate the gaps of such compounds, so either may be the nearer.", "The remaining notes are on the crystal's structure and ground state.", "Its volume ends 6% smaller than in the measured structure from which it began.", "The magnetic order is undecided, since the lowest states are too close to rank with confidence."], "on_the_method": {"known_error": "We have no test on magnets or on bands as narrow as its electrons', whose masses depend strongly on the functional, and whose real carriers often hop as small polarons."}}, "run_times": {"this_property": ["r²SCAN+rVV10 single point with band energies, 8 runs (78 atoms, 48 k-points, spin-polarised): from 37 s (bands at 1 k-point) to 3.8 min (bands at 160 k-points) on 16 vCPUs (AMD EPYC), summing to 22 min.", "BoltzTraP2, band interpolation and Boltzmann transport (78 atoms, 6 bands, 444 irreducible k-points): 5 s on 4 vCPUs (AMD EPYC).", "Together these used 5.8 vCPU-hours."]}}